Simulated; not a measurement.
{"formula": "Ge3Ir2S3", "space_group": "R-3", "property": "point defect", "of": {"defect": "As on S's site", "site": ["S", "18f", 0.0508, 0.596, 0.0958]}, "method": {"name": "HSE06 supercell at one k-point, with the atoms held where r²SCAN left them after a search in PBEsol, and corrected for its size", "program": "VASP 6.6.1, with our DFT code for the band gap and the permittivities, and pydefect 0.10.1 for the correction"}, "notes": ["Charges from +1 to −1 were calculated, in a supercell of 64 atoms whose images lie 11.8 Å apart. There, at one mean-value k-point, away from Γ, VASP relaxed nine defect structures with PBEsol, and then, with r²SCAN, the best at each charge that the defect held. A relaxation stops, often at its first step in the second functional, once it is predicted to gain under 4 meV more in the first or 8 meV in the second, and that gain is counted. One that runs out of steps may have up to 50 meV left. The size correction (after Kumagai and Oba) uses a static permittivity of 16.6 to 17.0 by axis. Of two sites it is on the one that is lowest at a charge of −1, by 0.01 eV in PBEsol. Its other charges were started only there, and on another site its levels may differ.", "This method can miss carriers that trap themselves on low-spin Co in its oxides, so it may miss one on Ir here, and a shallow level may in truth be deep.", "Only the nearest neighbours are listed, so longer bonds may be left out.", "A shallow level's depth isn't the hybrid's own, since the model takes its mass and permittivity from the study in r²SCAN.", "The remaining notes are on the crystal's structure and ground state.", "The gap in r²SCAN is typically 20 to 30% too narrow, by our tests."], "caution": "Some of these results are doubtful; see the notes after them.", "values": {"host_band_gap_eV": 1.59, "stable_charges": [0, -1], "transition_levels": [{"charges": "0/-1", "above_valence_band_eV": 0.01, "below_conduction_band_eV": 1.58, "kind": "shallow acceptor"}]}, "structure": {"cell": {"a": 11.768, "c": 14.482}, "sites": [["Ge", "18f", 0.0168, 0.1781, 0.3399], ["Ge", "18f", 0.0588, 0.6, 0.6027], ["Ir", "6c", 0, 0, 0.2482], ["Ir", "18f", 0.0004, 0.4987, 0.7528], ["S", "18f", 0.0251, 0.1881, 0.8348], ["S", "18f", 0.0508, 0.596, 0.0958]], "relaxed_in": "r²SCAN", "starting_structure": "a calculated one from the Open Quantum Materials Database"}, "ground_state": {"method": "r²SCAN", "program": "our DFT code", "energy_above_hull_meV_per_atom": 0, "magnetic_order": "none"}, "notes_on_the_results": {"notes": ["VASP then ran HSE06 on two of the defect's structures and on the perfect cell, with the atoms held. Those are the states that were stable in r²SCAN or might become so, and the hybrid hasn't tested any other charge. The valence-band top is the perfect cell's highest level, moved by r²SCAN's step from its k-point to the true top, and the gap of 1.6 eV is HSE06's by our DFT code. These values leave out spin–orbit coupling, which hardly changes the ground state's gap.", "As the Fermi level rises through the gap, the defect's charge goes from 0 to −1. (0/−1) is shallow: no deeper state of its hole was found, and a hydrogen-like model with a calculated band mass of 0.22 free-electron masses binds it by roughly 0.01 eV. No positive state was found to be stable in the gap.", "Counting from the valence-band top, the study from r²SCAN's energies, in the same gap, has (0/−1) shallow, about 0.01 eV from the valence-band top by a hydrogen-like model.", "At a charge of −1, it has 2 Ge at 2.40 to 2.52 Å and 2 Ir at 2.45 to 2.48 Å, where S had 2 Ge at 2.37 to 2.57 Å and 2 Ir at 2.40 to 2.44 Å.", "In HSE06 some of the charge is in a band at a charge of 0, so that state is left out.", "These further numbers aren't settled. A state at a charge of 0 isn't counted, since some of the charge is in a band. If it is counted, then by HSE06's own states, at 0 and −1, (0/−1) lies 0.30 eV inside the valence band. The energy of so spread a hole depends on the cell. At its one k-point, the perfect crystal's highest filled level lies 0.67 eV below the valence-band top, and the hole gains up to 0.11 eV by exchange with itself."], "on_the_method": {"known_error": "Only two deep acceptors' levels were checked, which were 0.06 and 0.13 eV deeper than measured."}}, "run_times": {"this_property": ["Our DFT code, HSE06 single point with band energies (32 atoms, 32 k-points, bands at 1 k-point): 3.4 min on 32 vCPUs (AMD EPYC).", "Our DFT code, r²SCAN single point with band energies (32 atoms, 32 k-points, bands at 4 k-points): 11 s on 16 vCPUs (AMD EPYC).", "Our DFT code, r²SCAN DFPT Γ-point phonons, permittivity and Born charges with their ground state (32 atoms, 54 k-points, further k-points of its own for the field's response): 12 s on one H100 GPU.", "pydefect, finite-size charge corrections, 9 runs: 1 to 3 s each on 4 vCPUs (AMD EPYC), summing to 21 s.", "Its runs, timed or not, include those on the perfect crystal, and the semilocal search for the defect's structures."]}}